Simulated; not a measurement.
{"formula": "Rh5Ga4Al", "space_group": "P4/mmm", "property": "plasma frequency and Fermi velocity", "method": {"name": "r²SCAN", "program": "The DFT code and BoltzTraP2 26.3.1", "known_error": "In our tests on 28 metals, its plasma frequencies missed the measured ones by 13% in the median and were mostly too high, most of all in the magnets Fe and FeSn, at 1.7 and 2.6 times the measured."}, "caution": "Some of these results are doubtful; see the notes after them.", "values": {"plasma_frequency_eV": null, "rms_fermi_velocity_1e5_m_per_s": null, "resistivity_times_mean_free_path_1e-16_ohm_m2": null}, "structure": {"cell": {"a": 2.997, "c": 14.994}, "sites": [["Rh", "1a", 0, 0, 0], ["Rh", "2g", 0, 0, 0.2009], ["Rh", "2g", 0, 0, 0.4011], ["Ga", "2h", 0.5, 0.5, 0.1003], ["Ga", "2h", 0.5, 0.5, 0.301], ["Al", "1d", 0.5, 0.5, 0.5]], "relaxed_in": "r²SCAN", "starting_structure": "a calculated one from the Alexandria database"}, "ground_state": {"method": "r²SCAN", "program": "dft", "energy_above_hull_meV_per_atom": 1, "magnetic_order": "none"}, "notes_on_the_results": {"notes": ["The sums over the Fermi surface are at 300 K, without spin–orbit coupling. The plasma frequency is Drude's, unscreened. All electrons are taken to have one mean free path λ, which isn't calculated. Correlations that make electrons heavier are left out. The figures below failed a check, so they are only a guide, and aren't given as values.", "The plasma frequency is 4.81 eV in the ab plane and 4.37 along c, with a root mean square of 4.67. The root-mean-square velocity is 6.33 × 10⁵ m/s. On their own k-mesh, these sums have 0.28 states per eV and atom at the Fermi level.", "The resistivity times λ is 15.7 × 10⁻¹⁶ Ω m² in the ab plane and 18.8 along c, with a harmonic mean of 16.6.", "These figures fail our check of the slopes at some points, where the interpolated ones are about 8% too shallow."]}, "run_times": {"this_property": ["r²SCAN single point with band energies (10 atoms, 324 k-points, bands at 70 k-points): 13 s on 4 vCPUs (AMD EPYC).", "r²SCAN single point with band energies, 27 runs (10 atoms, 324 k-points): from 8 s (bands at 156 k-points) to 30 s (bands at 1,223 k-points) on 16 vCPUs, summing to 9.0 min.", "BoltzTraP2, band interpolation and Boltzmann transport, 5 runs (10 atoms, 10 bands): from 8 s (70 irreducible k-points) to 54 s (2,484 irreducible k-points) on 4 vCPUs (AMD EPYC), summing to 1.7 min.", "BoltzTraP2, band interpolation and Boltzmann transport, 2 runs (10 atoms, 10 bands): 5.0 min (6,446 irreducible k-points) and 15 min (13,448 irreducible k-points) on 32 vCPUs.", "Together these used 13 vCPU-hours."]}}